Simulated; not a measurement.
{"formula": "Sc6ZrIn3", "space_group": "P2_1/m", "property": "altermagnetism and spin splitting", "method": {"name": "r²SCAN", "program": "dft", "known_error": "Its classing of a given order agreed with a second analysis for all 137 antiferromagnets in our tests, so it is as sure as the calculated order and structure."}, "caution": "The crystal's structure or ground state is in some doubt; see the notes after the results.", "structure": {"cell": {"a": 8.825, "b": 5.021, "c": 11.069, "beta": 109.29}, "sites": [["Sc", "2e", 0.0465, 0.25, 0.4188], ["Sc", "2e", 0.2448, 0.25, 0.0166], ["Sc", "2e", 0.3584, 0.25, 0.328], ["Sc", "2e", 0.4161, 0.25, 0.6217], ["Sc", "2e", 0.6532, 0.25, 0.2162], ["Sc", "2e", 0.84, 0.25, 0.8198], ["Zr", "2e", 0.5385, 0.25, 0.9227], ["In", "2e", 0.1398, 0.25, 0.7227], ["In", "2e", 0.7225, 0.25, 0.526], ["In", "2e", 0.9496, 0.25, 0.1168]], "relaxed_in": "r²SCAN", "starting_structure": "a calculated one from the Alexandria database"}, "values": {"is_altermagnet": false, "largest_spin_moment_within_a_sphere_μB": 0.39}, "ground_state": {"method": "r²SCAN", "program": "dft", "energy_above_hull_meV_per_atom": 91, "magnetic_order": "antiferromagnetic", "kind_of_order_is_decided_in_this_method": false}, "notes_on_the_results": {"notes": ["In the calculated order, spins are opposed in all of the Zr–Zr pairs at 3.23 Å and in none of the Sc1–Sc1 pairs at 3.34 Å. An element's sites are numbered as they come in the structure. The real crystal's pattern can be another.", "It isn't an altermagnet, since a translation takes one spin's atoms to the other's, which makes the two spins' bands the same at every k-point. None of the orders that were searched is one.", "The remaining notes are on the crystal's structure and ground state.", "The magnetic order is undecided, since the lowest states are too close to rank with confidence. DFT often gives a metal weak moments that the real one lacks, so this one's may not be real."]}}